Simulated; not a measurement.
{"formula": "MgTe", "space_group": "Pm-3n", "property": "effective masses", "method": {"name": "r²SCAN+rVV10 without spin–orbit coupling or phonons, as the bare bands' conductivity masses, averaged over each edge's carriers at 300 K", "program": "The DFT code and BoltzTraP2 26.3.1", "known_error": "In our tests against HSE06 with spin–orbit coupling, r²SCAN's mean masses were 8% off for the electrons of 12 semiconductors and 13% off for the holes of nine, which were mostly too light."}, "notes": ["The distance to the next band is the least at one k-point, among the states within 0.1 eV of the edge.", "Spin–orbit coupling on its heavy atoms can change the masses markedly.", "Spin–orbit coupling splits a degenerate valence top, and in our tests on nine cubic crystals made the holes' density-of-states mass 1.8 times lighter.", "The remaining notes are on the crystal's structure and ground state.", "The gap in r²SCAN+rVV10 is typically 20 to 30% too narrow, by our tests.", "With spin–orbit coupling a gap in r²SCAN+rVV10 is usually too narrow, so it needn't be nearer the real one than the gap without."], "caution": "The crystal's structure or ground state is in some doubt; see the notes after the results.", "values": {"electron_mass_mₑ": 0.28, "electron_density_of_states_mass_mₑ": 0.27, "effective_density_of_conduction_states_at_300_K_per_cm3": 3.5e+18, "conduction_bottom_at": "Γ", "distance_to_the_next_conduction_band_eV": 0.48, "hole_mass_mₑ": 0.53, "hole_density_of_states_mass_mₑ": 5.5, "effective_density_of_valence_states_at_300_K_per_cm3": 3.2e+20, "valence_top_at": "Γ", "distance_to_the_next_valence_band_eV": 0.0}, "structure": {"cell": {"a": 7.924}, "sites": [["Mg", "6c", 0.25, 0, 0.5], ["Te", "6d", 0.25, 0.5, 0]], "relaxed_in": "r²SCAN+rVV10", "starting_structure": "a calculated one from the Alexandria database"}, "ground_state": {"method": "r²SCAN+rVV10", "program": "dft", "energy_above_hull_meV_per_atom": 138, "magnetic_order": "none"}, "notes_on_the_results": {"notes": ["Three bands meet at the valence top, to within 5 meV.", "The remaining notes are on the crystal's structure and ground state.", "The crystal lies 138 meV per atom above another structure of this formula, a measured one (COD 1538744) in space group P6_3mc."]}, "run_times": {"this_property": ["r²SCAN+rVV10 single point with band energies, 2 runs (12 atoms, 3×3×3 k-mesh): 9 s (bands at 1 k-point) and 10 s (bands at 10 k-points) on 4 vCPUs (Intel Xeon).", "r²SCAN+rVV10 single point with band energies, 5 runs (12 atoms, 3×3×3 k-mesh): from 13 s (bands at 153 k-points) to 21 s (bands at 320 k-points) on 16 vCPUs, summing to 78 s.", "BoltzTraP2, band interpolation and Boltzmann transport (12 atoms, 5 bands, 446 irreducible k-points): 4 s on 4 vCPUs (AMD EPYC).", "Together these used 22 vCPU-minutes."]}}